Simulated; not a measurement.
{"series": "Ions by the loss of NH2 from MMe(NH2)2, in the gas", "what_changes": "the central atom, M", "about": "These values are gathered from the members' own records, and the series may have further members that aren't given here. A pair of members is compared in the methods that have both. The methods disagree on it if two put it in opposite orders, each by more than any stated margin, and it's otherwise too close to tell if one is within that margin. Signs are counted likewise. A percentage is null where the mean size is within the margin. Agreement between methods doesn't show that they're right.", "quantities": [{"quantity": "the threshold at 0 K of dissociative attachment, with the electron on what is lost, in eV", "methods_and_checks": ["A threshold is the least energy that an electron has to bring for the parts at rest, with no barrier or resonance calculated, and a negative one means that the step gives out energy. Single points in PySCF, in a triple-zeta basis with diffuse functions (quadruple zeta for CCSD(T)), on ωB97X-D3(BJ) structures, with a shared spin–orbit shift and, unless the value is vertical, zero-point energy. A member may never have been made. Each ion has the lowest form that any start reached. Other isomers weren't searched for, and may lie lower. Thresholds of attachment aren't checked against measurements."], "members": [{"member": "e⁻ + BMe(NH2)2 → BMe(NH2) + NH2⁻", "ωB97M-V": 4.85, "PBE0-D3(BJ)": 4.76, "r²SCAN-D4": 4.59, "B2GP-PLYP-D3(BJ)": 4.75, "CCSD(T)": 4.7}, {"member": "e⁻ + AlMe(NH2)2 → AlMe(NH2) + NH2⁻", "ωB97M-V": 4.04, "PBE0-D3(BJ)": 3.86, "r²SCAN-D4": 3.82, "B2GP-PLYP-D3(BJ)": 3.93, "CCSD(T)": 3.91}, {"member": "e⁻ + GaMe(NH2)2 → GaMe(NH2) + NH2⁻", "ωB97M-V": 3.21, "PBE0-D3(BJ)": 3.2, "r²SCAN-D4": 3.12, "B2GP-PLYP-D3(BJ)": 3.23, "CCSD(T)": 3.22}, {"member": "e⁻ + InMe(NH2)2 → InMe(NH2) + NH2⁻", "ωB97M-V": 2.51, "PBE0-D3(BJ)": 2.47, "r²SCAN-D4": 2.36, "B2GP-PLYP-D3(BJ)": 2.46, "CCSD(T)": 2.46}, {"member": "e⁻ + SiMe(NH2)2 → SiMe(NH2) + NH2⁻", "ωB97M-V": 2.01, "PBE0-D3(BJ)": 2.34, "r²SCAN-D4": 2.38, "B2GP-PLYP-D3(BJ)": 2.17, "CCSD(T)": 2.03}, {"member": "e⁻ + GeMe(NH2)2 → GeMe(NH2) + NH2⁻", "ωB97M-V": 1.16, "PBE0-D3(BJ)": 1.38, "r²SCAN-D4": 1.39, "B2GP-PLYP-D3(BJ)": 1.24, "CCSD(T)": 1.15}, {"member": "e⁻ + SnMe(NH2)2 → SnMe(NH2) + NH2⁻", "ωB97M-V": 0.93, "PBE0-D3(BJ)": 1.08, "r²SCAN-D4": 1.1, "B2GP-PLYP-D3(BJ)": 0.9, "CCSD(T)": 0.86}], "agreement": {"margin": 0.05, "all methods": {"on_each_member's_sign": {"agree": 7, "disagree": 0}, "on_each_pair's_order": {"agree": 20, "disagree": 0, "too_close_to_tell": 1}}, "PBE0-D3(BJ) against ωB97M-V": {"on_each_member's_sign": {"agree": 7, "disagree": 0}, "on_each_pair's_order": {"agree": 21, "disagree": 0}, "mean_difference": 0.0543, "mean_absolute_difference_as_percent_of_the_mean_size": 5.5, "mean_absolute_difference_in_changes_between_members_as_percent_of_their_mean_size": 12.5}, "r²SCAN-D4 against ωB97M-V": {"on_each_member's_sign": {"agree": 7, "disagree": 0}, "on_each_pair's_order": {"agree": 20, "disagree": 0, "too_close_to_tell": 1}, "mean_difference": 0.00714, "mean_absolute_difference_as_percent_of_the_mean_size": 8.0, "mean_absolute_difference_in_changes_between_members_as_percent_of_their_mean_size": 16.6}, "B2GP-PLYP-D3(BJ) against ωB97M-V": {"on_each_member's_sign": {"agree": 7, "disagree": 0}, "on_each_pair's_order": {"agree": 21, "disagree": 0}, "mean_difference": -0.00429, "mean_absolute_difference_as_percent_of_the_mean_size": 2.9, "mean_absolute_difference_in_changes_between_members_as_percent_of_their_mean_size": 6.6}, "CCSD(T) against ωB97M-V": {"on_each_member's_sign": {"agree": 7, "disagree": 0}, "on_each_pair's_order": {"agree": 21, "disagree": 0}, "mean_difference": -0.0543, "mean_absolute_difference_as_percent_of_the_mean_size": 2.4, "mean_absolute_difference_in_changes_between_members_as_percent_of_their_mean_size": 4.5}}}, {"quantity": "the threshold at 0 K of dissociative ionisation, in eV", "methods_and_checks": ["A threshold is the least energy that an electron has to bring for the parts at rest, with no barrier or resonance calculated, and a negative one means that the step gives out energy. Single points in PySCF, in a triple-zeta basis with diffuse functions (quadruple zeta for CCSD(T)), on ωB97X-D3(BJ) structures, with a shared spin–orbit shift and, unless the value is vertical, zero-point energy. A member may never have been made. Each ion has the lowest form that any start reached. Other isomers weren't searched for, and may lie lower. The check that follows covers only the members that are marked as within it. On 16 measured thresholds of dissociative ionisation (of halomethanes, three hydrides and three carbonyls), ωB97M-V is off by a mean of 0.25 eV (2.1%), which passes the limit of 3% that was set beforehand, as do its trends."], "members": [{"member": "e⁻ + BMe(NH2)2 → BMe(NH2)⁺ + NH2 + 2 e⁻", "ωB97M-V": 11.44, "PBE0-D3(BJ)": 11.46, "r²SCAN-D4": 11.33, "B2GP-PLYP-D3(BJ)": 11.44, "CCSD(T)": 11.55}, {"member": "e⁻ + AlMe(NH2)2 → AlMe(NH2)⁺ + NH2 + 2 e⁻", "ωB97M-V": 10.94, "PBE0-D3(BJ)": 10.86, "r²SCAN-D4": 10.88, "B2GP-PLYP-D3(BJ)": 10.93, "CCSD(T)": 11.05}, {"member": "e⁻ + GaMe(NH2)2 → GaMe(NH2)⁺ + NH2 + 2 e⁻", "ωB97M-V": 10.11, "PBE0-D3(BJ)": 10.01, "r²SCAN-D4": 10.02, "B2GP-PLYP-D3(BJ)": 10.11, "CCSD(T)": 10.26}, {"member": "e⁻ + InMe(NH2)2 → InMe(NH2)⁺ + NH2 + 2 e⁻", "ωB97M-V": 9.38, "PBE0-D3(BJ)": 9.22, "r²SCAN-D4": 9.2, "B2GP-PLYP-D3(BJ)": 9.31, "CCSD(T)": 9.44}, {"member": "e⁻ + SiMe(NH2)2 → SiMe(NH2)⁺ + NH2 + 2 e⁻", "ωB97M-V": 10.61, "PBE0-D3(BJ)": 10.63, "r²SCAN-D4": 10.56, "B2GP-PLYP-D3(BJ)": 10.62, "CCSD(T)": 10.73}, {"member": "e⁻ + GeMe(NH2)2 → GeMe(NH2)⁺ + NH2 + 2 e⁻", "ωB97M-V": 9.99, "PBE0-D3(BJ)": 9.98, "r²SCAN-D4": 9.96, "B2GP-PLYP-D3(BJ)": 10.0, "CCSD(T)": 10.1}, {"member": "e⁻ + SnMe(NH2)2 → SnMe(NH2)⁺ + NH2 + 2 e⁻", "ωB97M-V": 9.61, "PBE0-D3(BJ)": 9.53, "r²SCAN-D4": 9.52, "B2GP-PLYP-D3(BJ)": 9.54, "CCSD(T)": 9.66}], "agreement": {"margin": 0.05, "all methods": {"on_each_member's_sign": {"agree": 7, "disagree": 0}, "on_each_pair's_order": {"agree": 20, "disagree": 0, "too_close_to_tell": 1}}, "PBE0-D3(BJ) against ωB97M-V": {"on_each_member's_sign": {"agree": 7, "disagree": 0}, "on_each_pair's_order": {"agree": 20, "disagree": 0, "too_close_to_tell": 1}, "mean_difference": -0.0557, "mean_absolute_difference_as_percent_of_the_mean_size": 0.7, "mean_absolute_difference_in_changes_between_members_as_percent_of_their_mean_size": 9.0}, "r²SCAN-D4 against ωB97M-V": {"on_each_member's_sign": {"agree": 7, "disagree": 0}, "on_each_pair's_order": {"agree": 21, "disagree": 0}, "mean_difference": -0.0871, "mean_absolute_difference_as_percent_of_the_mean_size": 0.8, "mean_absolute_difference_in_changes_between_members_as_percent_of_their_mean_size": 6.3}, "B2GP-PLYP-D3(BJ) against ωB97M-V": {"on_each_member's_sign": {"agree": 7, "disagree": 0}, "on_each_pair's_order": {"agree": 21, "disagree": 0}, "mean_difference": -0.0186, "mean_absolute_difference_as_percent_of_the_mean_size": 0.2, "mean_absolute_difference_in_changes_between_members_as_percent_of_their_mean_size": 4.3}, "CCSD(T) against ωB97M-V": {"on_each_member's_sign": {"agree": 7, "disagree": 0}, "on_each_pair's_order": {"agree": 21, "disagree": 0}, "mean_difference": 0.101, "mean_absolute_difference_as_percent_of_the_mean_size": 1.0, "mean_absolute_difference_in_changes_between_members_as_percent_of_their_mean_size": 4.4}}}, {"quantity": "the threshold at 0 K of dissociative attachment, with the electron on what remains, in eV", "methods_and_checks": ["A threshold is the least energy that an electron has to bring for the parts at rest, with no barrier or resonance calculated, and a negative one means that the step gives out energy. Single points in PySCF, in a triple-zeta basis with diffuse functions (quadruple zeta for CCSD(T)), on ωB97X-D3(BJ) structures, with a shared spin–orbit shift and, unless the value is vertical, zero-point energy. A member may never have been made. Each ion has the lowest form that any start reached. Other isomers weren't searched for, and may lie lower. Thresholds of attachment aren't checked against measurements."], "members": [{"member": "e⁻ + BMe(NH2)2 → BMe(NH2)⁻ + NH2", "ωB97M-V": 5.52, "PBE0-D3(BJ)": 5.44, "r²SCAN-D4": 5.29, "B2GP-PLYP-D3(BJ)": 5.46, "CCSD(T)": 5.31}, {"member": "e⁻ + AlMe(NH2)2 → AlMe(NH2)⁻ + NH2", "ωB97M-V": 3.72, "PBE0-D3(BJ)": 3.57, "r²SCAN-D4": 3.58, "B2GP-PLYP-D3(BJ)": 3.73, "CCSD(T)": 3.62}, {"member": "e⁻ + GaMe(NH2)2 → GaMe(NH2)⁻ + NH2", "ωB97M-V": 2.7, "PBE0-D3(BJ)": 2.68, "r²SCAN-D4": 2.57, "B2GP-PLYP-D3(BJ)": 2.76, "CCSD(T)": 2.73}, {"member": "e⁻ + InMe(NH2)2 → InMe(NH2)⁻ + NH2", "note": "InMe(NH2)⁻ keeps 1 imaginary mode, of up to 123i cm⁻¹, which pushing the atoms that way didn't remove.", "ωB97M-V": 1.69, "PBE0-D3(BJ)": 1.62, "r²SCAN-D4": 1.48, "B2GP-PLYP-D3(BJ)": 1.62, "CCSD(T)": 1.63}, {"member": "e⁻ + GeMe(NH2)2 → GeMe(NH2)⁻ + NH2", "ωB97M-V": 1.92, "PBE0-D3(BJ)": 1.91, "r²SCAN-D4": 1.82, "B2GP-PLYP-D3(BJ)": 1.96, "CCSD(T)": 1.9}, {"member": "e⁻ + SnMe(NH2)2 → SnMe(NH2)⁻ + NH2", "ωB97M-V": 1.28, "PBE0-D3(BJ)": 1.24, "r²SCAN-D4": 1.18, "B2GP-PLYP-D3(BJ)": 1.24, "CCSD(T)": 1.22}], "agreement": {"margin": 0.05, "all methods": {"on_each_member's_sign": {"agree": 6, "disagree": 0}, "on_each_pair's_order": {"agree": 15, "disagree": 0}}, "PBE0-D3(BJ) against ωB97M-V": {"on_each_member's_sign": {"agree": 6, "disagree": 0}, "on_each_pair's_order": {"agree": 15, "disagree": 0}, "mean_difference": -0.0617, "mean_absolute_difference_as_percent_of_the_mean_size": 2.2, "mean_absolute_difference_in_changes_between_members_as_percent_of_their_mean_size": 3.2}, "r²SCAN-D4 against ωB97M-V": {"on_each_member's_sign": {"agree": 6, "disagree": 0}, "on_each_pair's_order": {"agree": 15, "disagree": 0}, "mean_difference": -0.152, "mean_absolute_difference_as_percent_of_the_mean_size": 5.4, "mean_absolute_difference_in_changes_between_members_as_percent_of_their_mean_size": 3.5}, "B2GP-PLYP-D3(BJ) against ωB97M-V": {"on_each_member's_sign": {"agree": 6, "disagree": 0}, "on_each_pair's_order": {"agree": 15, "disagree": 0}, "mean_difference": -0.01, "mean_absolute_difference_as_percent_of_the_mean_size": 1.7, "mean_absolute_difference_in_changes_between_members_as_percent_of_their_mean_size": 3.6}, "CCSD(T) against ωB97M-V": {"on_each_member's_sign": {"agree": 6, "disagree": 0}, "on_each_pair's_order": {"agree": 15, "disagree": 0}, "mean_difference": -0.07, "mean_absolute_difference_as_percent_of_the_mean_size": 2.9, "mean_absolute_difference_in_changes_between_members_as_percent_of_their_mean_size": 5.1}}}]}